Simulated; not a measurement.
{"formula": "Ni2Cu2Zn3", "space_group": "Cmmm", "property": "plasma frequency and Fermi velocity", "method": {"name": "r²SCAN", "program": "The DFT code and BoltzTraP2 26.3.1", "known_error": "In our tests on 28 metals, its plasma frequencies missed the measured ones by 13% in the median and were mostly too high, most of all in the magnets Fe and FeSn, at 1.7 and 2.6 times the measured."}, "notes": ["BoltzTraP2 interpolated the bands from 417 irreducible k-points. The sums over the Fermi surface are at 300 K, without spin–orbit coupling. The plasma frequency is Drude's, unscreened. All electrons are taken to have one mean free path λ, which isn't calculated. Correlations that make electrons heavier are left out."], "values": {"plasma_frequency_eV": 6.3, "rms_fermi_velocity_1e5_m_per_s": 7.48, "resistivity_times_mean_free_path_1e-16_ohm_m2": 9.67, "lowest_plasma_frequency_eV": 5.34, "highest_plasma_frequency_eV": 7.36, "resistivity_times_mean_free_path_along_best_axis_1e-16_ohm_m2": 7.68, "resistivity_times_mean_free_path_along_worst_axis_1e-16_ohm_m2": 13.2}, "structure": {"cell": {"a": 3.553, "b": 18.396, "c": 2.572}, "sites": [["Ni", "4i", 0, 0.0694, 0], ["Cu", "4i", 0, 0.2069, 0], ["Zn", "2c", 0.5, 0, 0.5], ["Zn", "4j", 0, 0.3582, 0.5]], "relaxed_in": "r²SCAN", "starting_structure": "a calculated one from the Alexandria database"}, "ground_state": {"method": "r²SCAN", "program": "dft", "energy_above_hull_meV_per_atom": 72, "magnetic_order": "none"}, "notes_on_the_results": {"notes": ["The plasma frequency is 7.36 eV along a, 6.03 along c and 5.34 along b, with a root mean square of 6.30. On their own k-mesh, these sums have 0.33 states per eV and atom at the Fermi level.", "The resistivity times λ is 7.68 × 10⁻¹⁶ Ω m² along a, 9.59 along c and 13.2 along b, with a harmonic mean of 9.67."]}, "run_times": {"this_property": ["r²SCAN single point with band energies (7 atoms, 576 k-points, bands at 162 k-points): 21 s on 4 vCPUs (AMD EPYC).", "r²SCAN single point with band energies, 2 runs (7 atoms, 576 k-points): 9 s (bands at 320 k-points) and 11 s (bands at 417 k-points) on 16 vCPUs (AMD EPYC).", "BoltzTraP2, band interpolation and Boltzmann transport, 2 runs (7 atoms, 7 bands): 14 s (162 irreducible k-points) and 14 s (417 irreducible k-points) on 4 vCPUs (AMD EPYC).", "Together these used 8.6 vCPU-minutes."]}}